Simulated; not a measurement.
{"formula": "CsKNaAs", "space_group": "P-3m1", "property": "effective masses", "method": {"name": "r²SCAN+rVV10 without spin–orbit coupling or phonons, as the bare bands' conductivity masses, averaged over each edge's carriers at 300 K", "program": "The DFT code and BoltzTraP2 26.3.1", "known_error": "We have no test on bands as narrow as its holes', whose masses depend strongly on the functional, and whose real carriers often hop as small polarons, while in our tests the electrons' masses of 12 semiconductors were 8% off HSE06's."}, "notes": ["A carrier's mass is the harmonic mean over directions.", "The distance to the next band is the least at one k-point, among the states within 0.1 eV of the edge.", "Spin–orbit coupling splits a degenerate valence top, and can make the holes' density-of-states mass lighter."], "caution": "The crystal's structure or ground state is in some doubt; see the notes after the results.", "structure": {"cell": {"a": 5.352, "c": 11.432}, "sites": [["Cs", "2d", "1/3", "2/3", 0.0994], ["K", "2d", "1/3", "2/3", 0.4212], ["Na", "2c", 0, 0, 0.2818], ["As", "2d", "1/3", "2/3", 0.7255]], "relaxed_in": "r²SCAN+rVV10", "starting_structure": "a calculated one from the Open Quantum Materials Database"}, "values": {"electron_mass_mₑ": 0.19, "electron_masses_by_direction_mₑ": {"in the ab plane": 0.17, "along c": 0.24}, "electron_density_of_states_mass_mₑ": 0.18, "effective_density_of_conduction_states_at_300_K_per_cm3": 1.9e+18, "conduction_bottom_at": "Γ", "distance_to_the_next_conduction_band_eV": 1.77, "hole_mass_mₑ": 3.6, "hole_masses_by_direction_mₑ": {"in the ab plane": 3.6, "along c": 3.6}, "hole_density_of_states_mass_mₑ": 7.1, "effective_density_of_valence_states_at_300_K_per_cm3": 4.7e+20, "valence_top_at": "Γ", "distance_to_the_next_valence_band_eV": 0.0}, "ground_state": {"method": "r²SCAN+rVV10", "program": "dft", "energy_above_hull_meV_per_atom": 0, "magnetic_order": "none"}, "notes_on_the_results": {"notes": ["Two bands meet at the valence top, to within 5 meV.", "The remaining notes are on the crystal's structure and ground state.", "At its size, the gap in r²SCAN+rVV10 is typically 20 to 40% too narrow, by our tests, and can be under half the real one."]}, "run_times": {"this_property": ["r²SCAN+rVV10 single point with band energies (8 atoms, 108 k-points, bands at 31 k-points): 15 s on 4 vCPUs (Intel Xeon).", "r²SCAN+rVV10 single point with band energies, 5 runs (8 atoms, 108 k-points): from 7 s (bands at 53 k-points) to 13 s (bands at 320 k-points) on 16 vCPUs (AMD EPYC), summing to 47 s.", "BoltzTraP2, band interpolation and Boltzmann transport (8 atoms, 6 bands, 513 irreducible k-points): 16 s on 4 vCPUs (Intel Xeon).", "Together these used 15 vCPU-minutes."]}}